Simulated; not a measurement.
{"formula": "BaMgAg2Au", "space_group": "Imm2", "property": "relaxed structure and formation energy", "method": {"name": "r²SCAN", "program": "dft", "known_error": "On alloys and other crystals with few anions or none in our tests, it missed measured formation enthalpies by 0.05 eV per atom and volumes by 1.5% on average. Its competing phases and elements may have used any of our builds. Put on one zero, their energies agreed within 0.13 meV per atom in nine of ten, but about one magnetic run in fifty ended in another state."}, "notes": ["A learned potential took the relaxation's first steps, and DFT finished it. No distortion of lower symmetry was looked for, except any that an order of spins or orbitals brings, so the crystal may be unstable against one.", "The values with spin–orbit coupling rest on a further run, with no atom moved. All the others leave it out.", "The hull is built from a list of measured and predicted phases of these elements, in the same method. Most of those were relaxed by a learned potential and then loosely by DFT, which in a few left the potential's cell as it was.", "In our tests the cohesive energies of 22 transition metals missed by 0.4 eV per atom on average, and a compound carries its elements' errors in proportion.", "The states at the Fermi level are averaged over about 0.1 eV.", "A label such as Ag1 counts that element's sites, in the structure's order.", "The formation energy is relative to bcc Ba, hcp Mg, fcc Ag and fcc Au.", "Our list of phases has no other structure of this formula, so none was compared."], "structure": {"cell": {"a": 4.366, "b": 4.507, "c": 12.651}, "sites": [["Ba", "2a", 0, 0, 0], ["Mg", "2b", 0, 0.5, 0.2428], ["Ag", "2a", 0, 0, 0.3824], ["Ag", "2b", 0, 0.5, 0.7445], ["Au", "2a", 0, 0, 0.6061]], "relaxed_in": "r²SCAN", "before_relaxation": {"source": "a calculated one from the Alexandria database", "space_group": "Imm2", "cell": {"a": 4.383, "b": 4.482, "c": 13.02}, "sites": [["Ba", "2a", 0, 0, 0], ["Mg", "2b", 0, 0.5, 0.2424], ["Ag", "2a", 0, 0, 0.3832], ["Ag", "2b", 0, 0.5, 0.7444], ["Au", "2a", 0, 0, 0.6049]]}}, "values": {"formation_energy_eV_per_atom": -0.374, "energy_above_hull_meV_per_atom": 61, "cohesive_energy_eV_per_atom": 2.96, "band_gap_eV": 0.0, "states_at_fermi_level_per_eV_per_atom": 0.48, "unenhanced_sommerfeld_coefficient_mJ_per_K2_per_mol_of_atoms": 1.12, "density_g_per_cm3": 7.66, "volume_Å3_per_atom": 24.9, "magnetic_order": "none", "formation_energy_with_spin_orbit_eV_per_atom": -0.376, "band_gap_with_spin_orbit_eV": 0.0, "states_at_fermi_level_with_spin_orbit_per_eV_per_atom": 0.46, "dimensions_of_bonding": 3, "is_polar": true, "nearest_neighbours_Å": {"Ag–Ag": 2.79, "Mg–Au": 2.79, "Ba–Au": 3.41}, "neighbours": {"Ba": "4 Au at 3.41 Å, 8 Ag (4 at 3.47, 2 at 3.79 and 2 at 3.94 Å) and 4 Mg (2 at 3.81 and 2 at 3.92 Å)", "Mg": "2 Au at 2.79 Å, 6 Ag (2 at 2.86 and 4 at 3.14 Å) and 4 Ba (2 at 3.81 and 2 at 3.92 Å)", "Ag1": "2 Ag at 2.79 Å, 1 Au at 2.83 Å, 2 Mg at 2.86 Å and 4 Ba at 3.47 Å", "Ag2": "2 Ag at 2.79 Å, 2 Au at 2.85 Å, 4 Mg at 3.14 Å and 4 Ba (2 at 3.79 and 2 at 3.94 Å)", "Au": "2 Mg at 2.79 Å, 3 Ag (1 at 2.83 and 2 at 2.85 Å) and 4 Ba at 3.41 Å"}, "lowest_mixture_of_other_formulas": [{"formula": "Ba3Ag4Au2", "space_group": "C2/m", "share_of_atoms": 0.45, "formation_energy_eV_per_atom": -0.485, "structure_is_from": "Alexandria"}, {"formula": "Mg2AgAu", "space_group": "Fm-3m", "share_of_atoms": 0.4, "formation_energy_eV_per_atom": -0.433, "structure_is_from": "the Materials Project"}, {"formula": "BaAg2", "space_group": "P6/mmm", "share_of_atoms": 0.15, "formation_energy_eV_per_atom": -0.291, "structure_is_from": "the Materials Project"}], "energy_above_that_mixture_meV_per_atom": 61}, "notes_on_the_results": {"notes": ["The BaAg₂ in the mixture lies 7 meV per atom below a measured form, which is in space group Imma (COD 2009180).", "No lower state came from starting with parallel spins."]}, "run_times": {"relaxation_and_ground_state": ["The learned potential PET-MAD, first guess at the structure, which DFT may not use (5 atoms): 11 s on 4 vCPUs (AMD EPYC).", "r²SCAN single point, 5 runs (5 atoms): from 9 s (243 k-points, light settings) to 26 s (768 k-points) on 4 vCPUs (AMD EPYC), summing to 81 s.", "r²SCAN relaxation (5 atoms, 288 k-points, 6 steps): 25 s on 4 vCPUs (AMD EPYC).", "r²SCAN single point with band energies (5 atoms, 392 k-points, bands at 296 k-points): 43 s on 4 vCPUs (AMD EPYC).", "r²SCAN single point with density of states (5 atoms, 147 k-points, 1,176-point k-mesh for the density of states): 24 s on 4 vCPUs (AMD EPYC).", "r²SCAN+SOC single point with density of states (5 atoms, 147 k-points, 1,176-point k-mesh for the density of states): 28 s on 16 vCPUs (AMD EPYC).", "Together these used 20 vCPU-minutes."]}}